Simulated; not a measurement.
{"formula": "Rb2LiNp2S6", "space_group": "C2/m", "property": "magnetic ordering temperature, exchange couplings and magnons", "method": {"name": "r²SCAN linear response, with a classical Monte Carlo", "program": "The DFT code and UppASD 6.0.2", "known_error": "Our tests had too few crystals with such spins to give its error."}, "notes": ["These values belong to the calculated collinear order, which may well not be the real one, and another order would have others.", "The spins are turned slightly, with all the electrons free to relax, and the energy is mapped on E = −Σ J e·e over pairs of unit vectors, so a positive J favours parallel spins.", "The response is on a k-mesh of 60 points, with 232 empty bands and a smearing of 0.05 eV.", "The Curie–Weiss temperature is much rougher than an ordering temperature, and can have the wrong sign where couplings compete.", "With the same couplings, quantum spins S would have mean-field and Curie–Weiss temperatures (S + 1)/S times as large as these classical ones.", "An element's sites are numbered as they come in the structure.", "The remaining notes are on the crystal's structure and ground state.", "A partly filled 5f shell has several states in r²SCAN, and a calculation can end in one that is up to 0.1 eV per atom above the lowest, with another gap and another ranking of the magnetic orders.", "The ground state's moments on neptunium are the spins alone, without the orbital moments that spin–orbit coupling brings. The real moments on neptunium, and their order, may be quite different, or they may vanish.", "r²SCAN puts the filled 5f levels of neptunium too high and the empty ones too low, so the real gap may be much wider than r²SCAN's.", "r²SCAN+rVV10 can choose the wrong magnetic order, or give one to a crystal that really has none."], "caution": "Some of these results are doubtful; see the notes after them.", "values": {"neel_temperature_K": null}, "structure": {"cell": {"a": 6.926, "b": 11.821, "c": 7.935, "beta": 105.5}, "sites": [["Rb", "4g", 0, 0.1581, 0], ["Li", "2c", 0, 0, 0.5], ["Np", "4h", 0, 0.3326, 0.5], ["S", "4i", 0.2912, 0, 0.3187], ["S", "8j", 0.2306, 0.1753, 0.6866]], "relaxed_in": "r²SCAN+rVV10", "starting_structure": "a calculated one from the Alexandria database"}, "ground_state": {"method": "r²SCAN+rVV10", "program": "dft", "energy_above_hull_meV_per_atom": 82, "magnetic_order": "antiferromagnetic"}, "notes_on_the_results": {"notes": ["Because of the f moments of Np, none of the figures below is given as a value.", "In this calculation it is an insulator. Its spins are Np 2.48 μB, with what they induce around them. The moments on S1 (0.14 μB) and S2 (0.11 μB) count as induced, and not as spins. Spin–orbit coupling is left out, and the functional describes the f moments of Np badly, so what follows may be far from the truth.", "The chief couplings in meV, each with the first atom's number of such neighbours and how their spins lie: Np–Np +78.9 (1 at 3.96 Å, parallel), +19.8 (2 at 3.98 Å, half opposed), +0.5 (4 at 6.85 Å, half opposed), −0.02 (2 at 9.67 Å, half opposed).", "All of one atom's couplings add up to: Np +80.7 meV. In such a sum each counts as positive where it favours this order. The model fades them out between 7 and 14 Å, and each sum is of the faded ones, though the chief couplings are given whole. Pairs that the crystal's symmetry relates have different couplings in this order, which no Heisenberg model on a rigid lattice would give. The couplings are therefore averaged, and then add up to: Np +78.9 meV. In the model, parallel spins lie 21 meV per spin below this order, with the structure held.", "Cooled in UppASD, the model ends in a spiral or canted state, 21 meV per spin below this order. That gain is 34.5% of the cooled state's energy. In that state the Np–Np pairs at 3.98 Å that are opposed in this order have a mean cosine of +1.00, and the Np–Np pairs at 6.85 Å that are opposed in this order have a mean cosine of +1.00. That is for the averaged couplings. With those that were calculated, a small turn lowers this order's energy markedly, so a canted state or another order may lie lower.", "In a classical Monte Carlo (UppASD) the cooled state orders at 119 K, against 466 K in mean field. That state isn't the collinear order that was calculated. Couplings from small turns may not hold so far from the calculated order, so they suggest only that turning some spins would lower it. In one direction its order has next to no stiffness, since its layers or chains are hardly coupled or since couplings cancel, and a lone layer or chain of such spins never quite orders. So the Monte Carlo's figure is only an estimate: the temperature at which the order spreads across the finite sample that was simulated, or across one of its layers. Whether and where the real crystal orders would depend on its anisotropy and on quantum fluctuations, which are left out. The Curie–Weiss temperature is +466 K for these classical spins."]}, "run_times": {"this_property": ["r²SCAN single point (22 atoms, 32 k-points, spin-polarised, light settings): 3.6 min on 16 vCPUs (Intel Xeon).", "r²SCAN single point with exchange couplings (22 atoms, 60 k-points, spin-polarised): 10 min on 32 vCPUs (AMD EPYC).", "UppASD, classical Heisenberg Monte Carlo temperature scan with the model's ground state (4 spins and 136 couplings per cell, supercells of some thousands of spins): 88 s on 16 vCPUs (AMD EPYC).", "Together these used 6.9 vCPU-hours."]}}